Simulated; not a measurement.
{"formula": "ScNbFe4", "space_group": "F-43m", "property": "optical response and colour of a metal", "method": {"name": "r²SCAN", "program": "dft", "known_error": "In our tests on 21 metals, its reflectance near 633 nm missed the measured one by 4 percentage points in the median, but by 19 to 28 in copper, TiN and AuAl₂, and in an earlier test by 38 in VN."}, "notes": ["The spectrum is that of independent particles, without local fields or spin–orbit coupling. The free electrons' damping isn't calculated, but taken as 0.1 eV. The transitions between bands are smeared by 0.1 eV, and their lifetimes, which would smooth peaks and dips, are left out.", "A reflectance is a flat surface's at normal incidence, and the colour is that of its mirror reflection in daylight. They and ε are means over polarisations. The film is free-standing and has that mean ε, and the sunlight is AM1.5G. The sphere is far smaller than the wavelength, and a value for a range is a mean over photon energy.", "These are the figures of the magnetic order that is given, and can change much with that order. The plasma energy and colour can be far off if the moments are false.", "The lowest plasmon is taken as the first energy at which ε₁ rises through zero with an ε₂ under 2, or under 5 if that zero is sharp. The strongest peak of energy loss can lie far higher. Over 8 eV ε₁ often grazes zero, so the plasmon can be many eV wide, and another zero could have counted. Its energy hasn't been tested against measurement.", "The remaining notes are on the crystal's structure and ground state.", "r²SCAN puts the magnetic metals Cr, Fe and Co too low in energy beside many of their compounds, so one that has been made can seem unstable, most of all where that element is among its competing phases.", "r²SCAN can give a metal moments that are too large, or that the real one lacks, and can choose the wrong order."], "values": {"unscreened_plasma_energy_of_free_electrons_eV": 3.74, "lowest_plasmon_eV": 9.47, "interband_onset_eV": null, "reflectance_percent": {"450 nm": 55, "550 nm": 59, "633 nm": 62, "650 nm": 62}, "permittivity_at_633_nm": {"ε1": -1.7, "ε2": 31}, "interband_ε2": {"0.5 eV": 31, "0.75 eV": 32, "1 eV": 45, "1.25 eV": 32, "1.5 eV": 35, "2 eV": 30, "3 eV": 18, "5 eV": 10}, "plasmonic_quality_−ε1/ε2_at_633_nm": 0.05, "colour_CIELAB": {"L*": 81, "a*": 1, "b*": 4, "C*": 4}, "sunlight_absorbed_by_an_opaque_piece_percent": 40, "daylight_through_a_10_nm_film_percent": 17, "absorption_of_a_small_sphere_in_water_um2_per_um3": {"400 to 700 nm": 12, "700 to 1350 nm": 3.5}, "mean_interband_ε2_from_800_to_2500_nm": 35}, "structure": {"cell": {"a": 6.966}, "sites": [["Sc", "4a", 0, 0, 0], ["Nb", "4c", 0.25, 0.25, 0.25], ["Fe", "16e", 0.6251, 0.6251, 0.6251]], "relaxed_in": "r²SCAN", "starting_structure": "a calculated one from the Open Quantum Materials Database"}, "ground_state": {"method": "r²SCAN", "program": "dft", "energy_above_hull_meV_per_atom": 7, "magnetic_order": "ferrimagnetic"}, "notes_on_the_results": {"notes": ["The mean ε₁ first rises through zero at 0.59 eV, but with an ε₂ of 34 that is too damped to count as a plasmon. The lowest zero that is sharp, or has little loss, is the plasmon at 9.47 eV.", "Up to 8 eV, the mean ε₂ of the transitions between bands has a local peak of 46 at 1.0 eV. It is already over 1 at 0.3 eV, the lowest energy that is looked at, so no onset is given. A clear window, in which it stays under 1 just above the plasmon, is looked for only where the plasmon lies under 5 eV.", "The absorption of a small sphere of it in water has no strong, clear peak between 0.5 and 5 eV, but rises to 52 μm² per μm³ by 5 eV. The sphere's plasmon needs ε₁ near −3.5 and a small ε₂."]}, "run_times": {"this_property": ["r²SCAN single point with independent-particle optics (6 atoms, 1,024 k-points, 57 empty bands, k·p interpolation between the k-points, spin-polarised): 4.3 min on 4 vCPUs (AMD EPYC)."]}}